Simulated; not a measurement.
{"formula": "HfZr3Nb8", "space_group": "R3m", "property": "magnetic ground state among collinear orders", "method": {"name": "r²SCAN", "program": "dft", "known_error": "On metals with no moment on V to Ni or in an f shell in our tests, it told rightly whether a magnet has a net moment or is an antiferromagnet in 4 of 7, gave moments to 7 of 18 that have no magnetic order, and made weak magnets' moments several times too large. Its competing phases and elements may have used any of our builds. Put on one zero, their energies agreed within 0.13 meV per atom in nine of ten, but about one magnetic run in fifty ended in another state."}, "notes": ["The moments are spins alone, and a site's is that within a sphere whose radius is about 0.4 of its atom's shortest bond.", "A label such as Zr1 counts that element's sites, in the structure's order.", "The values with spin–orbit coupling rest on a further run, with no atom moved and the spins started along c. All the others leave it out."], "caution": "Some of these results are doubtful; see the notes after them.", "values": {"magnetic_order": "ferromagnetic", "kind_of_order_is_decided_in_this_method": false, "net_moment_μB_per_formula_unit": 1.92, "magnetisation_T": 0.093, "site_moments_μB": {"Hf": 0.15, "Zr1": 0.19, "Zr2": 0.17, "Zr3": 0.19, "Nb1": 0.04, "Nb2": 0.04, "Nb3": 0.04, "Nb4": 0.04}, "spin_polarisation_at_fermi_level_percent": -21, "with_spin_orbit": {"sizes_of_spin_moments_μB": {"Zr": 0.17}, "net_spin_moment_μB_per_formula_unit": 1.78}, "without_it_on_the_same_k_points": {"sizes_of_spin_moments_μB": {"Zr": 0.18}, "net_spin_moment_μB_per_formula_unit": 1.89}, "list_of_orders": [{"order": "parallel spins", "energy_meV_per_magnetic_atom": 0}, {"order": "no moments", "energy_meV_per_magnetic_atom": 4.4}]}, "structure": {"cell": {"a": 5.544, "c": 27.147}, "sites": [["Hf", "3a", 0, 0, 0], ["Zr", "3a", 0, 0, 0.1248], ["Zr", "3a", 0, 0, 0.5001], ["Zr", "3a", 0, 0, 0.6254], ["Nb", "3a", 0, 0, 0.3128], ["Nb", "3a", 0, 0, 0.8123], ["Nb", "9b", 0.1664, 0.8336, 0.8964], ["Nb", "9b", 0.1669, 0.8331, 0.3954]], "relaxed_in": "r²SCAN", "starting_structure": "a calculated one from the Alexandria database"}, "ground_state": {"method": "r²SCAN", "program": "dft", "energy_above_hull_meV_per_atom": 63}, "notes_on_the_results": {"notes": ["By their coarse meshes of k-points, the list's energies can be several meV off.", "The polarisation is averaged over about 0.1 eV, and is negative since it favours the minority spin.", "The magnetic order is undecided, since the lowest states are too close to rank with confidence. One of them has no moments, and the values are for another. DFT often gives a metal weak moments that the real one lacks, so this one's may not be real.", "This is the lowest state found from nine collinear starts. The list's distances and energies, per Hf or Zr atom, are from rougher runs with fewer k-points, on the structure relaxed from parallel spins. With the full k-points, and relaxed only where that promised a gain, the best other state lies 2.9 meV per Hf or Zr atom higher."]}}